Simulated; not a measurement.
{"formula": "CaAg2Bi2", "space_group": "Cmcm", "property": "Bader charges", "method": {"name": "r²SCAN+rVV10, with Bader's analysis of the density", "program": "our DFT code", "known_error": "In our tests on over 100 crystals, our DFT code's and VASP's mean charges of an element differed by 0.01 e in the median, and by about 0.3 e at most, in perchlorates, where our DFT code's match a calculation with all the electrons."}, "notes": ["A Bader charge is not an oxidation state: in a salt it's usually smaller, and in an alloy it also counts how the atoms share the space.", "Our own script averages the atoms' charges, and gives any maximum of the density on a bond between two like atoms of a non-metal or metalloid to those atoms.", "Electrons between the atoms, as in an electride, count as an atom's unless the density has a maximum there.", "The values leave out spin–orbit coupling."], "structure": {"cell": {"a": 4.584, "b": 23.693, "c": 4.59}, "sites": [["Ca", "4c", 0, 0.1404, 0.25], ["Ag", "4c", 0, 0.5348, 0.25], ["Ag", "4c", 0, 0.9644, 0.25], ["Bi", "4c", 0, 0.3881, 0.25], ["Bi", "4c", 0, 0.7489, 0.25]], "relaxed_in": "r²SCAN+rVV10", "starting_structure": "a calculated one from the Alexandria database"}, "values": {"mean_charges_e": {"Ca": 1.37, "Ag": -0.17, "Bi": -0.51}, "mean_basin_volumes_Å3": {"Ca": 14.8, "Ag": 20.2, "Bi": 34.7}}, "ground_state": {"method": "r²SCAN+rVV10", "program": "our DFT code", "energy_above_hull_meV_per_atom": 51, "magnetic_order": "none"}, "run_times": {"this_property": ["Our DFT code, r²SCAN+rVV10 single point with Bader charges (10 atoms, 432 k-points): 18 s on 16 vCPUs (AMD EPYC)."]}}